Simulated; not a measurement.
{"formula": "Y2Pd2Ga3", "space_group": "C2/m", "property": "Bader charges", "method": {"name": "r²SCAN, with Bader's analysis of the density", "program": "our DFT code", "known_error": "In our tests on over 100 crystals, our DFT code's and VASP's mean charges of an element differed by 0.01 e in the median, and by about 0.3 e at most, in perchlorates, where our DFT code's match a calculation with all the electrons."}, "notes": ["Sites are numbered by element in the order of the structure's list, and are given only where an element's atoms differ by 0.05 e or more.", "A Bader charge is not an oxidation state: in a salt it's usually smaller, and in an alloy it also counts how the atoms share the space.", "Our own script averages the atoms' charges, and gives any maximum of the density on a bond between two like atoms of a non-metal or metalloid to those atoms.", "Electrons between the atoms, as in an electride, count as an atom's unless the density has a maximum there."], "structure": {"cell": {"a": 10.001, "b": 4.357, "c": 6.629, "beta": 113.47}, "sites": [["Y", "4i", 0.3478, 0, 0.2266], ["Pd", "4i", 0.3639, 0, 0.7755], ["Ga", "2a", 0, 0, 0], ["Ga", "4i", 0.1115, 0, 0.4378]], "relaxed_in": "r²SCAN", "starting_structure": "a calculated one from the Alexandria database"}, "values": {"mean_charges_e": {"Y": 1.64, "Pd": -1.22, "Ga": -0.28}, "charges_of_unlike_sites_e": {"Ga1": -0.34, "Ga2": -0.25}, "mean_basin_volumes_Å3": {"Y": 15.9, "Pd": 22.5, "Ga": 18.6}}, "ground_state": {"method": "r²SCAN", "program": "our DFT code", "energy_above_hull_meV_per_atom": 68, "magnetic_order": "none"}, "run_times": {"this_property": ["Our DFT code, r²SCAN single point with Bader charges (7 atoms, 784 k-points): 16 s on 16 vCPUs (AMD EPYC)."]}}